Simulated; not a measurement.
{"formula": "Cs2Ce3S6", "space_group": "C2/m", "property": "band gap", "method": {"name": "HSE06, without phonons or spin–orbit coupling", "program": "dft", "known_error": "We have no test on such magnets, and in our tests on 44 magnetic insulators of 3d metals HSE06 missed the measured gap by 0.7 eV on average."}, "notes": ["Coordinates of k are in the reciprocal axes of the conventional cell.", "The remaining notes are on the crystal's structure and ground state.", "r²SCAN leaves the 4f electron of trivalent Ce at the Fermi level, which can make an insulator a metal. A partly filled 4f shell has several states in r²SCAN, and a calculation can end in one that is up to 0.1 eV per atom above the lowest.", "r²SCAN+rVV10 can give a metal moments that are too large, or that the real one lacks, and can choose the wrong order."], "caution": "The crystal's structure or ground state is in some doubt; see the notes after the results.", "values": {"band_gap_eV": 1.39, "gap_type": "direct", "valence_top_at": "zone-boundary point k = (0, 0, 0.5)", "conduction_bottom_at": "zone-boundary point k = (0, 0, 0.5)", "least_direct_gap_eV": 1.39, "sizes_of_the_largest_moments_within_atomic_spheres_μB": {"Ce": 0.98}}, "structure": {"cell": {"a": 7.222, "b": 12.505, "c": 8.466, "beta": 106.46}, "sites": [["Cs", "4g", 0, 0.167, 0], ["Ce", "2c", 0, 0, 0.5], ["Ce", "4h", 0, 0.3341, 0.5], ["S", "4i", 0.2714, 0, 0.3199], ["S", "8j", 0.2252, 0.1678, 0.6795]], "relaxed_in": "r²SCAN+rVV10", "starting_structure": "a calculated one from the Alexandria database"}, "ground_state": {"method": "r²SCAN+rVV10", "program": "dft", "energy_above_hull_meV_per_atom": 10, "band_gap_eV": 0.0, "magnetic_order": "ferromagnetic", "kind_of_order_is_decided_in_this_method": false}, "notes_on_the_results": {"notes": ["Both edges belong to the majority spin.", "The valence bands are as high at Γ, to within 0.01 eV.", "The structure was relaxed as a metal's, since r²SCAN+rVV10 leaves it no gap.", "The remaining notes are on the crystal's structure and ground state.", "The magnetic order is undecided, since the lowest states are too close to rank with confidence."]}, "run_times": {"this_property": ["HSE06 single point with band energies, 2 runs (11 atoms, 45 k-points, spin-polarised): 28 min (bands at 10 k-points) and 57 min (bands at 5 k-points) on 16 vCPUs."]}}